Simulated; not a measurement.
{"formula": "K2CaPaS4", "space_group": "P2/m", "property": "relaxed structure and formation energy", "method": {"name": "r²SCAN+rVV10", "program": "dft", "known_error": "On compounds of Pa to Cm in our tests, with or without rVV10, it missed over 50 measured formation enthalpies by 0.07 to 0.08 eV per atom and 147 volumes by 2.2% on average. Its competing phases and elements may have used any of our builds. Put on one zero, their energies agreed within 0.13 meV per atom in nine of ten, but about one magnetic run in fifty ended in another state."}, "notes": ["A learned potential took the relaxation's first steps, and DFT finished it. No distortion of lower symmetry was looked for, except any that an order of spins or orbitals brings, so the crystal may be unstable against one.", "The values with spin–orbit coupling rest on a further run, with no atom moved and the spins started along c. All the others leave it out. With Pa to Cm we haven't tested the coupling's effect on the formation energy against measurement, and it can differ much between functionals and between programs.", "The hull is built from a list of measured and predicted phases of these elements, in the same method. Most of those were relaxed by a learned potential and then loosely by DFT, which in a few left the potential's cell as it was.", "In our tests the cohesive energies of Th to Cm missed by up to 1 eV per atom.", "A label such as K1 counts that element's sites, in the structure's order.", "The formation energy is relative to bcc K, fcc Ca, tetragonal Pa and orthorhombic S₈.", "Our list of phases has no other structure of this formula, so none was compared.", "Few compounds of Pa have been made, so a missing competing phase is likelier than usual.", "A partly filled 5f shell has several states in r²SCAN, and a calculation can end in one that is up to 0.1 eV per atom above the lowest, with another gap and another ranking of the magnetic orders.", "The moments on protactinium are the spins alone, without the orbital moment, which opposes the spin and is usually as large or larger. The real moments on protactinium, and their order, may be quite different, or they may vanish.", "Protactinium has no stable isotope, so this crystal is radioactive.", "Its gap is called direct or indirect in the zone of the magnetic cell, which is twice as large as the crystal's primitive cell and folds its bands. r²SCAN puts the filled 5f levels of protactinium too high and the empty ones too low, so the real gap may be much wider than r²SCAN's.", "With spin–orbit coupling a gap in r²SCAN+rVV10 is usually too narrow, so it needn't be nearer the real one than the gap without.", "r²SCAN+rVV10 can choose the wrong magnetic order, or give one to a crystal that really has none."], "values": {"formation_energy_eV_per_atom": -1.97, "energy_above_hull_meV_per_atom": 4, "cohesive_energy_eV_per_atom": 4.87, "band_gap_eV": 0.74, "gap_is_direct": true, "least_direct_gap_eV": 0.74, "density_g_per_cm3": 3.73, "volume_Å3_per_atom": 26.56, "magnetic_order": "antiferromagnetic", "kind_of_order_is_decided_in_this_method": true, "net_moment_μB_per_formula_unit": 0.0, "formation_energy_with_spin_orbit_eV_per_atom": -1.969, "band_gap_with_spin_orbit_eV": 0.59, "dimensions_of_bonding": 3, "is_polar": false, "nearest_neighbours_Å": {"Pa–S": 2.71, "Ca–S": 2.85, "K–S": 3.13}, "neighbours": {"K1": "6 S (4 at 3.22 and 2 at 3.26 Å) [KS₆ octahedron, angles 80 to 100°]", "K2": "6 S (2 at 3.13 and 4 at 3.17 Å) [KS₆ octahedron, angles 78 to 102°]", "Ca": "6 S at 2.85 Å [CaS₆ octahedron, angles 84 to 96°]", "Pa": "6 S (2 at 2.71 and 4 at 2.79 Å) [PaS₆ octahedron, angles 84 to 96°]", "S1": "1 Pa at 2.71 Å, 2 Ca at 2.85 Å and 3 K (2 at 3.17 and 1 at 3.26 Å)", "S2": "2 Pa at 2.79 Å, 1 Ca at 2.85 Å and 3 K (1 at 3.13 and 2 at 3.22 Å)"}, "lowest_mixture_of_other_formulas": [{"formula": "K2PaS3", "space_group": "C2/m", "share_of_atoms": 0.75, "formation_energy_eV_per_atom": -1.804, "structure_is_from": "Alexandria"}, {"formula": "CaS", "space_group": "Fm-3m", "share_of_atoms": 0.25, "formation_energy_eV_per_atom": -2.485, "structure_is_from": "the Materials Project"}], "energy_above_that_mixture_meV_per_atom": 4}, "structure": {"cell": {"a": 7.083, "b": 4.141, "c": 7.622, "beta": 108.1}, "sites": [["K", "1a", 0, 0, 0], ["K", "1e", 0.5, 0.5, 0], ["Ca", "1f", 0, 0.5, 0.5], ["Pa", "1g", 0.5, 0, 0.5], ["S", "2m", 0.2485, 0, 0.7051], ["S", "2n", 0.2735, 0.5, 0.2932]], "relaxed_in": "r²SCAN+rVV10", "before_relaxation": {"source": "a calculated one from the Alexandria database", "space_group": "P2/m", "cell": {"a": 7.15, "b": 4.131, "c": 7.725, "beta": 107.83}, "sites": [["K", "1a", 0, 0, 0], ["K", "1e", 0.5, 0.5, 0], ["Ca", "1f", 0, 0.5, 0.5], ["Pa", "1g", 0.5, 0, 0.5], ["S", "2m", 0.2501, 0, 0.702], ["S", "2n", 0.2762, 0.5, 0.2966]]}}, "notes_on_the_results": {"notes": ["Through its 6 S, Ca shares edges with 2 Ca and 4 Pa. Through its 6 S, Pa shares edges with 4 Ca and 2 Pa. That count leaves out K.", "Spin–orbit coupling changes the gap by at most a third, and on average narrows the direct gaps by under a third of the least one, so the bands are taken not to be inverted by it."]}, "run_times": {"relaxation_and_ground_state": ["The learned potential PET-MAD, first guess at the structure, which DFT may not use (8 atoms): 11 s on 4 vCPUs (AMD EPYC).", "r²SCAN+rVV10 single point, 2 runs (8 atoms): 18 s (48 k-points, spin-polarised) and 26 s (168 k-points, light settings) on 4 vCPUs (Intel Xeon).", "r²SCAN+rVV10 single point, 10 runs (spin-polarised): from 6 s (8 atoms, 168 k-points, light settings) to 21 s (16 atoms, 80 k-points, light settings) on 16 vCPUs (Intel Xeon), summing to 2.0 min.", "r²SCAN+rVV10 relaxation (8 atoms, 200 k-points, spin-polarised, 5 steps): 32 s on 16 vCPUs (Intel Xeon).", "r²SCAN+rVV10 single point, 9 runs (spin-polarised): from 29 s (16 atoms, 90 k-points, light settings) to 1.8 min (32 atoms, 48 k-points, light settings) on 16 vCPUs (Intel Xeon), summing to 9.5 min.", "r²SCAN+rVV10 relaxation (16 atoms, 48 k-points, spin-polarised, 5 steps): 2.7 min on 16 vCPUs (Intel Xeon).", "r²SCAN+rVV10 single point with band energies, 3 runs (16 atoms, spin-polarised): from 44 s (36 k-points, bands at 13 k-points) to 87 s (120 k-points, bands at 25 k-points) on 16 vCPUs, summing to 3.3 min.", "r²SCAN+rVV10+SOC single point with band energies, 2 runs (16 atoms, 36 k-points): 50 s (with a search for the band edges over many further k-points) and 65 s (bands at 13 k-points) on 16 vCPUs (Intel Xeon).", "Together these used 5.4 vCPU-hours."]}}